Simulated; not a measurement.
{"series": "Core levels after adsorption of NH3 on the close-packed faces of bare metals", "what_changes": "the metal", "about": "These values are gathered from the members' own records, and the series may have further members that aren't given here. A pair of members is compared in the methods that have both. The methods disagree on it if two put it in opposite orders, each by more than any stated margin, and it's otherwise too close to tell if one is within that margin. Signs are counted likewise. A percentage is null where the mean size is within the margin. Agreement between methods doesn't show that they're right.", "quantities": [{"quantity": "N 1s binding energy from the Fermi level, in eV", "methods_and_checks": ["Plane-wave PAW DFT in VASP 6.6.1, as the difference of total energies with and without a core hole, corrected on a surface for the hole's periodic images. Each functional takes the same structure, which r²SCAN+rVV10 in our DFT code relaxed, mostly from a learned potential's proposal. Each element's binding energies are tied to one measured line, so the functionals' agreement on their size shows little, and it's their changes between members that test them. The runs have a frozen core, and on our test molecules r²SCAN's 2p shifts of Al, Si, P and S were on average 6 to 7% larger than all-electron PySCF's, by up to 0.6 eV, and some metals' were off by as large a share or more. A small shift whose initial- and final-state parts nearly cancel can be off by a larger one. A member with unlike atoms of an element gives the sort that its note names. Unless the quantity names an element, that atom can be of another element from one member to the next, as the one that binds comes first. Outside metals each face has its own zero, its vacuum level, so a change of binding energy between faces includes that of their potentials, and spectra wouldn't show it as it stands. Members can differ in their site and coverage, and their own records have the known errors."], "members": [{"member": "bare Al(111)", "note": "1s of N in NH3, bonded to 3 H, and to Al of the surface; its sort is unchecked against measurements", "r²SCAN": 400.85, "RPBE": 400.71, "PBEsol": 400.7}, {"member": "bare Co(0001)", "note": "1s of N in NH3, bonded to 3 H, and to Co of the surface", "r²SCAN": 399.94, "RPBE": 399.98, "PBEsol": 399.93}, {"member": "bare Cu(111)", "note": "1s of N in NH3, bonded to 3 H, and to Cu of the surface", "r²SCAN": 400.03, "RPBE": 400.0, "PBEsol": 399.94}, {"member": "bare Mo(110)", "note": "1s of N in NH3, bonded to 3 H, and to Mo of the surface", "r²SCAN": 400.13, "RPBE": 400.08, "PBEsol": 400.06}, {"member": "bare Ru(0001)", "note": "1s of N in NH3, bonded to 3 H, and to Ru of the surface", "r²SCAN": 399.93, "RPBE": 399.91, "PBEsol": 399.86}, {"member": "bare Rh(111)", "note": "1s of N in NH3, bonded to 3 H, and to Rh of the surface", "r²SCAN": 400.04, "RPBE": 400.01, "PBEsol": 399.93}, {"member": "bare W(110)", "note": "1s of N in NH3, bonded to 3 H, and to W of the surface; its sort is unchecked against measurements", "r²SCAN": 400.18, "RPBE": 400.18, "PBEsol": 400.15}, {"member": "bare Ir(111)", "note": "1s of N in NH3, bonded to 3 H, and to Ir of the surface", "r²SCAN": 400.11, "RPBE": 400.12, "PBEsol": 400.06}, {"member": "bare Pt(111)", "note": "1s of N in NH3, bonded to 3 H, and to Pt of the surface", "r²SCAN": 400.09, "RPBE": 400.1, "PBEsol": 400.02}], "agreement": {"margin": 0.1, "all methods": {"on_each_member's_sign": {"agree": 9, "disagree": 0}, "on_each_pair's_order": {"agree": 16, "disagree": 0, "too_close_to_tell": 20}}, "RPBE against r²SCAN": {"on_each_member's_sign": {"agree": 9, "disagree": 0}, "on_each_pair's_order": {"agree": 17, "disagree": 0, "too_close_to_tell": 19}, "mean_difference": -0.0233, "mean_absolute_difference_as_percent_of_the_mean_size": 0.0, "mean_absolute_difference_in_changes_between_members_as_percent_of_their_mean_size": 21.6}, "PBEsol against r²SCAN": {"on_each_member's_sign": {"agree": 9, "disagree": 0}, "on_each_pair's_order": {"agree": 17, "disagree": 0, "too_close_to_tell": 19}, "mean_difference": -0.0722, "mean_absolute_difference_as_percent_of_the_mean_size": 0.0, "mean_absolute_difference_in_changes_between_members_as_percent_of_their_mean_size": 18.8}}}, {"quantity": "shift from free NH3's N bonded to 3 H, in eV", "methods_and_checks": ["Plane-wave PAW DFT in VASP 6.6.1, as the difference of total energies with and without a core hole, corrected on a surface for the hole's periodic images. Each functional takes the same structure, which r²SCAN+rVV10 in our DFT code relaxed, mostly from a learned potential's proposal. Each element's binding energies are tied to one measured line, so the functionals' agreement on their size shows little, and it's their changes between members that test them. The runs have a frozen core, and on our test molecules r²SCAN's 2p shifts of Al, Si, P and S were on average 6 to 7% larger than all-electron PySCF's, by up to 0.6 eV, and some metals' were off by as large a share or more. A small shift whose initial- and final-state parts nearly cancel can be off by a larger one. A member with unlike atoms of an element gives the sort that its note names. Unless the quantity names an element, that atom can be of another element from one member to the next, as the one that binds comes first. Outside metals each face has its own zero, its vacuum level, so a change of binding energy between faces includes that of their potentials, and spectra wouldn't show it as it stands. Members can differ in their site and coverage, and their own records have the known errors."], "members": [{"member": "bare Al(111)", "note": "1s of N in NH3, bonded to 3 H, and to Al of the surface; counted from free NH3's N bonded to 3 H; its sort is unchecked against measurements", "r²SCAN": -0.6, "RPBE": -0.85, "PBEsol": -0.72}, {"member": "bare Co(0001)", "note": "1s of N in NH3, bonded to 3 H, and to Co of the surface; counted from free NH3's N bonded to 3 H", "r²SCAN": -0.57, "RPBE": -0.76, "PBEsol": -0.49}, {"member": "bare Cu(111)", "note": "1s of N in NH3, bonded to 3 H, and to Cu of the surface; counted from free NH3's N bonded to 3 H", "r²SCAN": -0.63, "RPBE": -0.92, "PBEsol": -0.65}, {"member": "bare Mo(110)", "note": "1s of N in NH3, bonded to 3 H, and to Mo of the surface; counted from free NH3's N bonded to 3 H", "r²SCAN": -0.76, "RPBE": -0.99, "PBEsol": -0.72}, {"member": "bare Ru(0001)", "note": "1s of N in NH3, bonded to 3 H, and to Ru of the surface; counted from free NH3's N bonded to 3 H", "r²SCAN": -0.54, "RPBE": -0.75, "PBEsol": -0.49}, {"member": "bare Rh(111)", "note": "1s of N in NH3, bonded to 3 H, and to Rh of the surface; counted from free NH3's N bonded to 3 H", "r²SCAN": -0.35, "RPBE": -0.54, "PBEsol": -0.31}, {"member": "bare W(110)", "note": "1s of N in NH3, bonded to 3 H, and to W of the surface; counted from free NH3's N bonded to 3 H; its sort is unchecked against measurements", "r²SCAN": -0.42, "RPBE": -0.66, "PBEsol": -0.45}, {"member": "bare Ir(111)", "note": "1s of N in NH3, bonded to 3 H, and to Ir of the surface; counted from free NH3's N bonded to 3 H", "r²SCAN": 0.15, "RPBE": -0.05, "PBEsol": 0.19}, {"member": "bare Pt(111)", "note": "1s of N in NH3, bonded to 3 H, and to Pt of the surface; counted from free NH3's N bonded to 3 H", "r²SCAN": 0.36, "RPBE": 0.11, "PBEsol": 0.34}], "agreement": {"margin": 0.1, "all methods": {"on_each_member's_sign": {"agree": 8, "disagree": 0, "too_close_to_tell": 1}, "on_each_pair's_order": {"agree": 25, "disagree": 0, "too_close_to_tell": 11}}, "RPBE against r²SCAN": {"on_each_member's_sign": {"agree": 8, "disagree": 0, "too_close_to_tell": 1}, "on_each_pair's_order": {"agree": 26, "disagree": 0, "too_close_to_tell": 10}, "mean_difference": -0.228, "mean_absolute_difference_as_percent_of_the_mean_size": 46.8, "mean_absolute_difference_in_changes_between_members_as_percent_of_their_mean_size": 9.5}, "PBEsol against r²SCAN": {"on_each_member's_sign": {"agree": 9, "disagree": 0}, "on_each_pair's_order": {"agree": 25, "disagree": 0, "too_close_to_tell": 11}, "mean_difference": 0.00667, "mean_absolute_difference_as_percent_of_the_mean_size": 10.0, "mean_absolute_difference_in_changes_between_members_as_percent_of_their_mean_size": 16.3}}}, {"quantity": "shift from the substrate's own line, of a surface atom that the species has changed, in eV", "methods_and_checks": ["Plane-wave PAW DFT in VASP 6.6.1, as the difference of total energies with and without a core hole, corrected on a surface for the hole's periodic images. Each functional takes the same structure, which r²SCAN+rVV10 in our DFT code relaxed, mostly from a learned potential's proposal. Each element's binding energies are tied to one measured line, so the functionals' agreement on their size shows little, and it's their changes between members that test them. The runs have a frozen core, and on our test molecules r²SCAN's 2p shifts of Al, Si, P and S were on average 6 to 7% larger than all-electron PySCF's, by up to 0.6 eV, and some metals' were off by as large a share or more. A small shift whose initial- and final-state parts nearly cancel can be off by a larger one. A member with unlike atoms of an element gives the sort that its note names. Unless the quantity names an element, that atom can be of another element from one member to the next, as the one that binds comes first. Outside metals each face has its own zero, its vacuum level, so a change of binding energy between faces includes that of their potentials, and spectra wouldn't show it as it stands. Members can differ in their site and coverage, and their own records have the known errors."], "members": [{"member": "bare Al(111)", "note": "2p3/2 of surface Al bonded to 6 Al, and to N of the species; its sort is unchecked against measurements", "r²SCAN": 0.46, "RPBE": 0.47, "PBEsol": 0.46}, {"member": "bare Co(0001)", "note": "2p3/2 of surface Co bonded to 9 Co, and to N of the species; its own record has a doubt", "r²SCAN": -0.08, "RPBE": -0.1, "PBEsol": -0.1}, {"member": "bare Cu(111)", "note": "2p3/2 of surface Cu bonded to 9 Cu, and to N of the species", "r²SCAN": -0.28, "RPBE": -0.28, "PBEsol": -0.27}, {"member": "bare Mo(110)", "note": "3d5/2 of surface Mo bonded to 10 Mo, and to N of the species", "r²SCAN": -0.04, "RPBE": -0.08, "PBEsol": -0.07}, {"member": "bare Ru(0001)", "note": "3d5/2 of surface Ru bonded to 9 Ru, and to N of the species", "r²SCAN": -0.15, "RPBE": -0.15, "PBEsol": -0.13}, {"member": "bare Rh(111)", "note": "3d5/2 of surface Rh bonded to 9 Rh, and to N of the species", "r²SCAN": -0.04, "RPBE": -0.08, "PBEsol": -0.08}, {"member": "bare W(110)", "note": "4f7/2 of surface W bonded to 10 W, and to N of the species; its sort is unchecked against measurements", "r²SCAN": -0.05, "RPBE": -0.06, "PBEsol": -0.05}, {"member": "bare Ir(111)", "note": "4f7/2 of surface Ir bonded to 9 Ir, and to N of the species", "r²SCAN": -0.07, "RPBE": -0.09, "PBEsol": -0.08}, {"member": "bare Pt(111)", "note": "4f7/2 of surface Pt bonded to 9 Pt, and to N of the species", "r²SCAN": 0.37, "RPBE": 0.3, "PBEsol": 0.3}], "agreement": {"margin": 0.1, "all methods": {"on_each_member's_sign": {"agree": 4, "disagree": 0, "too_close_to_tell": 5}, "on_each_pair's_order": {"agree": 20, "disagree": 0, "too_close_to_tell": 16}}, "RPBE against r²SCAN": {"on_each_member's_sign": {"agree": 4, "disagree": 0, "too_close_to_tell": 5}, "on_each_pair's_order": {"agree": 20, "disagree": 0, "too_close_to_tell": 16}, "mean_difference": -0.0211, "mean_absolute_difference_as_percent_of_the_mean_size": 13.6, "mean_absolute_difference_in_changes_between_members_as_percent_of_their_mean_size": 11.4}, "PBEsol against r²SCAN": {"on_each_member's_sign": {"agree": 4, "disagree": 0, "too_close_to_tell": 5}, "on_each_pair's_order": {"agree": 20, "disagree": 0, "too_close_to_tell": 16}, "mean_difference": -0.0156, "mean_absolute_difference_as_percent_of_the_mean_size": 13.0, "mean_absolute_difference_in_changes_between_members_as_percent_of_their_mean_size": 12.7}}}]}